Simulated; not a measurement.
{"formula": "CaHgBr2", "space_group": "R-3m", "property": "spin–orbit splittings at the band edges", "method": {"name": "r²SCAN with spin–orbit coupling", "program": "dft", "known_error": "In our tests on 11 semiconductors with no atom heavier than tellurium, r²SCAN's split-off energies were typically 5% under the measured ones (in Carrier and Wei, arXiv:cond-mat/0403409), while its gaps are usually too narrow, and its spin splittings have had only one test against measurement (Sakano et al., arXiv:1205.3005)."}, "notes": ["The bands, and so the gap, were made self-consistent with spin–orbit coupling, with no atom moved.", "The crystal has an inversion, which with time reversal keeps every level twofold, so no band's spins are split.", "Coordinates of k are in the reciprocal axes of the conventional cell.", "The remaining notes are on the crystal's structure and ground state.", "The gap of a halide in r²SCAN+rVV10 is typically 25 to 35% too narrow, by our tests.", "With spin–orbit coupling a gap in r²SCAN+rVV10 is usually too narrow, so it needn't be nearer the real one than the gap without."], "values": {"r²SCAN_gap_without_the_coupling_eV": 3.53, "r²SCAN_gap_with_the_coupling_eV": 3.44, "valence_top_at": "near k = (0.33, 0.33, 0.49)", "conduction_bottom_at": "zone-boundary point k = (0, 0.5, 1)", "valence_spin_splitting_meV": 0, "valence_spin_splitting_coefficient_α_eV_Å": 0, "conduction_spin_splitting_meV": 0, "conduction_spin_splitting_coefficient_α_eV_Å": 0}, "structure": {"cell": {"a": 4.152, "c": 27.581}, "sites": [["Ca", "3a", 0, 0, 0], ["Hg", "3b", 0, 0, 0.5], ["Br", "6c", 0, 0, 0.2755]], "relaxed_in": "r²SCAN+rVV10", "starting_structure": "a calculated one from the Alexandria database"}, "ground_state": {"method": "r²SCAN+rVV10", "program": "dft", "energy_above_hull_meV_per_atom": 98, "magnetic_order": "none"}, "notes_on_the_results": {"notes": ["Without the coupling, neither edge is a threefold level that lies clear of the other bands, so no split-off energy is given.", "The remaining notes are on the crystal's structure and ground state.", "The crystal's relaxation began in space group C2/m with 4 atoms in the primitive cell, and ended within 0.03 Å of the higher symmetry of space group R-3m."]}, "run_times": {"this_property": ["r²SCAN single point, 2 runs (4 atoms): 6 s (72 k-points) and 10 s (288 k-points) on 4 vCPUs (Intel Xeon).", "r²SCAN single point with band energies, 3 runs (4 atoms, 72 k-points): from 7 s (bands at 30 k-points) to 10 s (bands at 132 k-points) on 4 vCPUs (Intel Xeon), summing to 26 s.", "r²SCAN+SOC single point with band energies (4 atoms, 72 k-points, with a search for the band edges over many further k-points): 10 s on 16 vCPUs (Intel Xeon).", "Together these used 5.5 vCPU-minutes."]}}